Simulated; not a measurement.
{"formula": "HfTi4Nb2", "space_group": "R-3m", "property": "electric field gradients and quadrupole couplings", "method": {"name": "r²SCAN", "program": "dft", "known_error": "In our tests on 74 crystals, none a known magnet or with a U, 83 quadrupole couplings lay typically 10% from the measured ones, but small ones can be far off, and in four salts with nearly degenerate d orbitals Fe's Mössbauer splittings were mostly 1.6 to 3 times too large."}, "notes": ["The gradients are for atoms at rest. Vzz is the tensor's principal value of largest size. A coupling is the size of eQVzz/h, for the isotope's tabulated quadrupole moment Q (Stone, IAEA, INDC(NDS)-0833, 2021). A site's number counts its element's sites in the structure's order.", "Spin–orbit coupling is left out, which can move the gradients at and beside Hf. In our tests it moved some heavy elements' by next to nothing, and Bi's in Bi₂Se₃ by over half.", "The gradients are those of the magnetic state, whose order, uneven filling of the orbitals or slight distortion can give a site a gradient or an asymmetry that the structure's symmetry forbids. Where it makes a site's atoms differ, the largest is given. An NQR line leaves out the hyperfine field of that order, which would split it.", "The remaining notes are on the crystal's structure and ground state.", "r²SCAN can give a metal moments that are too large, or that the real one lacks, and can choose the wrong order."], "caution": "Some of these results are doubtful; see the notes after them.", "values": {"sites": {"Hf": {"Vzz_1e21_V_per_m2": -12.6, "asymmetry": 0.0, "isotope": "177Hf", "quadrupole_coupling_size_MHz": 1024, "highest_NQR_line_MHz": 219}, "Ti1": {"Vzz_1e21_V_per_m2": -1.4, "asymmetry": 0.0, "isotope": "49Ti", "quadrupole_coupling_size_MHz": 8.35, "highest_NQR_line_MHz": 1.79}, "Ti2": {"Vzz_1e21_V_per_m2": -0.1, "asymmetry": 0.0, "isotope": "49Ti", "quadrupole_coupling_size_MHz": 0.621, "highest_NQR_line_MHz": 0.133}, "Nb": {"Vzz_1e21_V_per_m2": -0.09, "asymmetry": 0.0, "Vzz_axis": "along c (along its bonds to Hf and Ti)", "isotope": "93Nb", "quadrupole_coupling_size_MHz": 0.722, "highest_NQR_line_MHz": 0.12}}}, "structure": {"cell": {"a": 4.672, "c": 20.427}, "sites": [["Hf", "3a", 0, 0, 0], ["Ti", "6c", 0, 0, 0.2833], ["Ti", "6c", 0, 0, 0.4289], ["Nb", "6c", 0, 0, 0.1473]], "relaxed_in": "r²SCAN", "starting_structure": "a calculated one from the Alexandria database"}, "ground_state": {"method": "r²SCAN", "program": "dft", "energy_above_hull_meV_per_atom": 81, "magnetic_order": "antiferromagnetic"}, "notes_on_the_results": {"notes": ["At Nb, a coarser mesh of k-points changes the gradient by 42%.", "By Löwdin's projections, Nb's d orbitals hold 4.57 electrons, and dxy + dx²−y² − (dxz + dyz)/2 − dz² is −0.06, with z along the axis of Vzz. These counts move charge from anions to cations, so they compare only between sites with like neighbours, and to about 0.03 electron. A positive imbalance makes Vzz more positive, but uneven p orbitals, which aren't counted, often outweigh it.", "At Hf, Ti1 and Ti2, a coarser mesh of k-points may change the gradient by up to a quarter, or by 0.04 × 10²¹ V/m² where it is small."]}, "run_times": {"this_property": ["r²SCAN single point with electric field gradients, 2 runs (14 atoms, spin-polarised): 15 s (432 k-points) and 24 s (784 k-points) on 16 vCPUs (AMD EPYC).", "r²SCAN single point (14 atoms, 432 k-points, spin-polarised): 28 s on 16 vCPUs (AMD EPYC).", "Together these used 18 vCPU-minutes."]}}